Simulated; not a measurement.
{"formula": "Na2CoCl2F2", "space_group": "C2/m", "property": "relaxed structure and formation energy", "method": {"name": "r²SCAN+U (U = 2.3 eV on Co)", "program": "dft", "known_error": "On oxides and halides with a U in our tests, it missed measured formation enthalpies by 0.03 eV per atom and volumes by 1% on average. Its competing phases and elements may have used any of our builds. Put on one zero, their energies agreed within 0.13 meV per atom in nine of ten, but about one magnetic run in fifty ended in another state."}, "notes": ["A learned potential took the relaxation's first steps, and DFT finished it. No distortion of lower symmetry was looked for, except any that an order of spins or orbitals brings, so the crystal may be unstable against one.", "The hull is built from a list of measured and predicted phases of these elements, in the same method. Most of those were relaxed by a learned potential and then loosely by DFT, which in a few left the potential's cell as it was.", "The energies of the metals with a U, and of O₂, F₂ and Cl₂, each have a shift that is fitted to measured formation enthalpies.", "In our tests on fluorides of Cr and Co, the method favoured the metal's higher valence by about 0.2 eV per metal atom, which bears on the energy above the hull.", "The formation energy is relative to bcc Na, Co's fitted energy, Cl₂'s fitted energy and F₂'s fitted energy.", "Our list of phases has no other structure of this formula, so none was compared.", "In our tests on five chlorides and bromides, the gap in r²SCAN with a U was up to 1.5 eV too narrow. We have tested no fluoride, whose gap may be several eV too narrow.", "r²SCAN+U can choose the wrong magnetic order, or give one to a crystal that really has none."], "caution": "Some of these results are doubtful; see the notes after them.", "structure": {"cell": {"a": 11.842, "b": 3.647, "c": 6.403, "beta": 119.66}, "sites": [["Na", "4i", 0.2108, 0, 0.6756], ["Co", "2a", 0, 0, 0], ["Cl", "4i", 0.4232, 0, 0.1682], ["F", "4i", 0.1707, 0, 0.2938]], "relaxed_in": "r²SCAN+U (U = 2.3 eV on Co)", "before_relaxation": {"source": "a calculated one from the Alexandria database", "space_group": "C2/m", "cell": {"a": 12.02, "b": 3.689, "c": 6.46, "beta": 118.82}, "sites": [["Na", "4i", 0.2137, 0, 0.6799], ["Co", "2a", 0, 0, 0], ["Cl", "4i", 0.4236, 0, 0.1663], ["F", "4i", 0.1677, 0, 0.2922]]}}, "values": {"formation_energy_eV_per_atom": -2.184, "energy_above_hull_meV_per_atom": 21, "band_gap_eV": 3.6, "gap_is_direct": true, "least_direct_gap_eV": 3.6, "density_g_per_cm3": 2.95, "volume_Å3_per_atom": 17.17, "magnetic_order": "ferromagnetic", "kind_of_order_is_decided_in_this_method": false, "net_moment_μB_per_formula_unit": 3.0, "dimensions_of_bonding": 3, "is_polar": false, "nearest_neighbours_Å": {"Co–F": 1.97, "Na–F": 2.25, "Co–Cl": 2.51}, "neighbours": {"Na": "3 F at 2.25 Å and 3 Cl at 2.90 Å", "Co": "2 F at 1.97 Å (180° apart) and 4 Cl at 2.51 Å [CoF₂Cl₄ octahedron, angles 87 to 93°]", "Cl": "2 Co at 2.51 Å (93° apart) and 3 Na at 2.90 Å", "F": "1 Co at 1.97 Å and 3 Na at 2.25 Å"}, "shortest_distances_of_other_pairs_Å": {"Na–Na": 3.36, "Na–Co": 3.51, "Co–Co": 3.65}, "lowest_mixture_of_other_formulas": [{"formula": "NaCl", "space_group": "Fm-3m", "share_of_atoms": 0.571, "formation_energy_eV_per_atom": -2.086, "structure_is_from": "the Materials Project"}, {"formula": "CoF2", "space_group": "P4_2/mnm", "share_of_atoms": 0.429, "formation_energy_eV_per_atom": -2.363, "structure_is_from": "the Materials Project"}], "energy_above_that_mixture_meV_per_atom": 21}, "notes_on_the_results": {"notes": ["Another state ties with parallel spins, which are shown by convention.", "Through its 3 Cl and 3 F, Na shares edges with 6 Na and 3 Co, and corners with 3 Co. Through its 4 Cl and 2 F, Co shares edges with 6 Na and 2 Co, and corners with 6 Na.", "The magnetic order is undecided, since the lowest states are too close to rank with confidence.", "Occupations of the d shells' natural orbitals, out of 1 for each spin, with U = 2.3 eV on Co: Co, majority 1.00 × 4, 0.99 and minority 1.00, 0.99, 0.12, 0.10, 0.04.", "The electrons with a U may settle in several states, and this is the lowest that a search found in this cell.", "The band gap is direct, at the zone-boundary point k = (0.5, 0.5, 0). Both edges of the gap belong to the minority spin. Here k is in the reciprocal axes of the conventional cell."]}, "run_times": {"relaxation_and_ground_state": ["The learned potential PET-OMat, first guess at the structure, which DFT may not use (7 atoms): 13 s on 4 vCPUs (Intel Xeon).", "r²SCAN+U single point, 17 runs: from 5 s (7 atoms, 48 k-points, light settings) to 66 s (7 atoms, 300 k-points, spin-polarised) on 4 vCPUs (Intel Xeon), summing to 4.7 min.", "r²SCAN+U single point, 3 runs (spin-polarised): from 8 s (14 atoms, 150 k-points) to 13 s (28 atoms, 18 k-points, light settings) on 16 vCPUs (Intel Xeon), summing to 31 s.", "r²SCAN+U search for the lowest filling of the orbitals, 2 runs (7 atoms, 30 k-points, spin-polarised, light settings): 13 to 50 s each on 4 vCPUs (Intel Xeon).", "r²SCAN+U relaxation (7 atoms, 80 k-points, spin-polarised, 6 steps): 34 s on 4 vCPUs (Intel Xeon).", "r²SCAN+U single point with band energies (7 atoms, 300 k-points, bands at 159 k-points, spin-polarised): 15 s on 16 vCPUs (Intel Xeon).", "r²SCAN+U single point with band energies (7 atoms, 300 k-points, bands at 17 k-points, spin-polarised): 22 s on 4 vCPUs (Intel Xeon).", "Together these used 40 vCPU-minutes."]}}